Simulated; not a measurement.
{"formula": "Hf2ZrInC", "space_group": "P4/mmm", "property": "orbital make-up of the electronic states", "method": {"name": "r²SCAN, with Löwdin's projections of the states", "program": "our DFT code", "known_error": "In our tests on 61 crystals, our DFT code and VASP agreed within 0.05 eV on a centre and 1 point on a share nine times in ten, but another choice of orbitals often changes a share by 10 to 60% of itself, and typically moves a centre by 0.1 eV, or by 0.3 for an early metal's d and 0.7 for a metal's p."}, "notes": ["Our DFT code projects the states on free atoms' orbitals, made orthogonal by Löwdin's method, and our own script averages over energy, so counts and shares are approximate.", "A shell's centre is the mean energy of the middle 80% of its filled states, over all its element's atoms, and its marks are the means around their 10% and 90% points. Its count includes its share of the bonds, so a formally empty shell has one too.", "Energies are from the Fermi level, and states are counted down to −17 eV. A shell may have gaps between its marks, so its centre is a mean and needn't be a level. Weight in a distant band can pull a mark far out, and the centre too.", "Densities of states are of both spins, and are converged to about 5%, except beside narrow peaks and in dips. Those at the Fermi level are averaged over about 0.1 eV, so beside a steep edge they take in its tail.", "The rest of the states lies in shells that aren't named, such as most elements' outer s, or in no orbital, as between the atoms. Most metals' empty p shells aren't projected on, so their neighbours' counts and shares take in part of that weight.", "These states are calculated without spin–orbit coupling, which would split Hf 5d and In 5p."], "values": {"filled_shells": {"Hf 5d": {"electrons_per_atom": 3.0, "centre_eV": -2.73, "lower_mark_eV": null, "upper_mark_eV": -0.4}, "Zr 4d": {"electrons_per_atom": 3.0, "centre_eV": -2.57, "lower_mark_eV": -6.7, "upper_mark_eV": -0.4}, "In 5s": {"electrons_per_atom": 1.1, "centre_eV": -6.8, "lower_mark_eV": -7.6, "upper_mark_eV": -4.7}, "In 5p": {"electrons_per_atom": 2.5, "centre_eV": -2.79, "lower_mark_eV": -5.2, "upper_mark_eV": -2.0}, "C 2p": {"electrons_per_atom": 3.3, "centre_eV": -3.93, "lower_mark_eV": -5.7, "upper_mark_eV": -2.4}}, "states_at_the_fermi_level_per_eV_per_atom": 0.46, "mean_states_per_eV_per_atom_in_ranges_from_the_fermi_level": {"−1.5 to 0 eV": 0.37, "−0.3 to 0 eV": 0.44, "0 to 0.3 eV": 0.54, "0 to 1.5 eV": 0.84}, "shares_at_the_fermi_level_percent": {"Hf 5d": 57, "Zr 4d": 35, "C 2p": 2, "In 5p": 1, "the rest": 4}, "states_at_the_fermi_level_per_eV_per_atom_of_its_element": {"Hf 5d": 0.66, "Zr 4d": 0.8, "In 5s": 0.001, "In 5p": 0.034, "C 2p": 0.051}}, "structure": {"cell": {"a": 4.493, "c": 4.583}, "sites": [["Hf", "2e", 0, 0.5, 0.5], ["Zr", "1a", 0, 0, 0], ["In", "1c", 0.5, 0.5, 0], ["C", "1b", 0, 0, 0.5]], "relaxed_in": "r²SCAN", "starting_structure": "a calculated one from the Alexandria database"}, "ground_state": {"method": "r²SCAN", "program": "our DFT code", "energy_above_hull_meV_per_atom": 94, "magnetic_order": "none"}, "notes_on_the_results": {"notes": ["Part of Hf 5d lies far down, among the s bands, which pull its lower mark down to −7.3 eV, so that isn't given as a value.", "Within 1.5 eV of the Fermi level the density of states, per eV and atom and averaged over about 0.1 eV, is highest (1.85) at +0.75 eV. It stays above half of that from +0.53 to +0.97 eV. Within 1.5 eV of the Fermi level it is lowest (0.20) at the lower end of that range."]}, "run_times": {"this_property": ["Our DFT code, r²SCAN single point with density of states (5 atoms, 8×8×8 k-mesh, 3,150-point k-mesh for the density of states): 31 s on 4 vCPUs (Intel Xeon)."]}}